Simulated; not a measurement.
{"formula": "CsHgI2F", "space_group": "P2_1/m", "property": "Bader charges", "method": {"name": "r²SCAN+rVV10, with Bader's analysis of the density", "program": "our DFT code", "known_error": "In our tests on over 100 crystals, our DFT code's and VASP's mean charges of an element differed by 0.01 e in the median, and by about 0.3 e at most, in perchlorates, where our DFT code's match a calculation with all the electrons."}, "notes": ["Sites are numbered by element in the order of the structure's list, and are given only where an element's atoms differ by 0.05 e or more.", "A Bader charge is not an oxidation state: in a salt it's usually smaller, and in an alloy it also counts how the atoms share the space.", "Our own script averages the atoms' charges, and gives any maximum of the density on a bond between two like atoms of a non-metal or metalloid to those atoms.", "The values leave out spin–orbit coupling.", "The remaining notes are on the crystal's structure and ground state.", "The gap of a halide in r²SCAN+rVV10 is typically 25 to 35% too narrow, by our tests.", "With spin–orbit coupling a gap in r²SCAN+rVV10 is usually too narrow, so it needn't be nearer the real one than the gap without."], "caution": "The crystal's structure or ground state is in some doubt; see the notes after the results.", "values": {"mean_charges_e": {"Cs": 0.86, "Hg": 0.7, "I": -0.4, "F": -0.75}, "charges_of_unlike_sites_e": {"I1": -0.5, "I2": -0.3}, "mean_basin_volumes_Å3": {"Cs": 38.1, "Hg": 24.1, "I": 49.0, "F": 17.1}}, "structure": {"cell": {"a": 7.72, "b": 4.665, "c": 10.333, "beta": 106.91}, "sites": [["Cs", "2e", 0.1286, 0.25, 0.3034], ["Hg", "2e", 0.3737, 0.25, 0.8087], ["I", "2e", 0.6571, 0.25, 0.3857], ["I", "2e", 0.7211, 0.25, 0.9577], ["F", "2e", 0.0874, 0.25, 0.7636]], "relaxed_in": "r²SCAN+rVV10", "starting_structure": "a calculated one from the Alexandria database"}, "ground_state": {"method": "r²SCAN+rVV10", "program": "our DFT code", "energy_above_hull_meV_per_atom": 19, "magnetic_order": "none"}, "notes_on_the_results": {"notes": ["The remaining notes are on the crystal's structure and ground state.", "The crystal's strongest bonds, judged by their lengths, formed layers before its relaxation, and now form a three-dimensional network."]}, "run_times": {"this_property": ["Our DFT code, r²SCAN+rVV10 single point with Bader charges (10 atoms, 96 k-points): 55 s on 4 vCPUs (Intel Xeon)."]}}